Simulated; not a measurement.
{"formula": "Sc6PdTe2", "space_group": "P-62m", "property": "plasma frequency and Fermi velocity", "method": {"name": "r²SCAN", "program": "The DFT code and BoltzTraP2 26.3.1", "known_error": "In our tests on 28 metals, its plasma frequencies missed the measured ones by 13% in the median and were mostly too high, most of all in the magnets Fe and FeSn, at 1.7 and 2.6 times the measured."}, "notes": ["BoltzTraP2 interpolated the bands from 247 irreducible k-points. The sums over the Fermi surface are at 300 K, without spin–orbit coupling. The plasma frequency is Drude's, unscreened. All electrons are taken to have one mean free path λ, which isn't calculated. Correlations that make electrons heavier are left out.", "These are the figures of the magnetic order that is given, and can change much with that order."], "caution": "The crystal's structure or ground state is in some doubt; see the notes after the results.", "structure": {"cell": {"a": 7.817, "c": 3.781}, "sites": [["Sc", "3f", 0.3949, 0, 0], ["Sc", "3g", 0.7531, 0, 0.5], ["Pd", "1a", 0, 0, 0], ["Te", "2d", "1/3", "2/3", 0.5]], "relaxed_in": "r²SCAN", "starting_structure": "a calculated one from the Alexandria database"}, "values": {"plasma_frequency_eV": 2.11, "rms_fermi_velocity_1e5_m_per_s": 1.96, "resistivity_times_mean_free_path_1e-16_ohm_m2": 24.7, "lowest_plasma_frequency_eV": 1.23, "highest_plasma_frequency_eV": 3.22, "resistivity_times_mean_free_path_along_best_axis_1e-16_ohm_m2": 11.6, "resistivity_times_mean_free_path_along_worst_axis_1e-16_ohm_m2": 57.2, "spin_polarisation_of_current_percent": 11}, "ground_state": {"method": "r²SCAN", "program": "dft", "energy_above_hull_meV_per_atom": 7, "magnetic_order": "ferromagnetic", "kind_of_order_is_decided_in_this_method": false}, "notes_on_the_results": {"notes": ["The plasma frequency is 1.23 eV in the ab plane and 3.22 along c, with a root mean square of 2.11.", "The resistivity times λ is 57.2 × 10⁻¹⁶ Ω m² in the ab plane and 11.6 along c, with a harmonic mean of 24.7.", "The mean plasma frequency is 1.57 eV for the majority spin and 1.41 eV for the minority spin, which add in squares. In these sums the two spins have 0.40 and 0.59 states per eV and atom, with root-mean-square velocities of 2.30 and 1.69 × 10⁵ m/s. With one relaxation time, the current's spin polarisation is 11%, in favour of the majority spin.", "The remaining notes are on the crystal's structure and ground state.", "DFT often gives a metal weak moments that the real one lacks, so this one's may not be real."]}, "run_times": {"this_property": ["r²SCAN single point with band energies, 5 runs (9 atoms, 637 k-points, spin-polarised): from 27 s (bands at 49 k-points) to 56 s (bands at 320 k-points) on 16 vCPUs (AMD EPYC), summing to 3.4 min.", "BoltzTraP2, band interpolation and Boltzmann transport, 3 runs (9 atoms): from 5 s (14 bands, 49 irreducible k-points) to 8 s (15 bands, 108 irreducible k-points) on 4 vCPUs (Intel Xeon), summing to 20 s.", "Together these used 56 vCPU-minutes."]}}